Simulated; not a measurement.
{"formula": "CuInSn2", "space_group": "R3m", "property": "optical response and colour of a metal", "method": {"name": "r²SCAN", "program": "dft", "known_error": "In our tests on 21 metals, its reflectance near 633 nm missed the measured one by 4 percentage points in the median, but by 19 to 28 in copper, TiN and AuAl₂, and in an earlier test by 38 in VN."}, "notes": ["The spectrum is that of independent particles, without local fields or spin–orbit coupling. The free electrons' damping isn't calculated, but taken as 0.1 eV. The transitions between bands are smeared by 0.1 eV, and their lifetimes, which would smooth peaks and dips, are left out.", "A reflectance is a flat surface's at normal incidence, and the colour is that of its mirror reflection in daylight. They and ε are means over polarisations. The film is free-standing and has that mean ε, and the sunlight is AM1.5G. The sphere is far smaller than the wavelength, and a value for a range is a mean over photon energy. The dip is the lowest clear local minimum from 390 to 750 nm, and its place is only rough.", "r²SCAN puts the filled d bands of Cu too high, so any transitions from them begin too low, in a true metal by some tenths of an eV.", "The lowest plasmon is taken as the first energy at which ε₁ rises through zero with an ε₂ under 2, or under 5 if that zero is sharp. The strongest peak of energy loss can lie far higher. Over 8 eV ε₁ often grazes zero, so the plasmon can be many eV wide, and another zero could have counted. Its energy hasn't been tested against measurement.", "The remaining notes are on the crystal's structure and ground state.", "r²SCAN puts grey tin, the reference for Sn, about 0.1 eV per atom too far below white tin, the metal (against the real difference in Mehl et al., arXiv:2010.07168). So a metal's formation energy can be about 0.1 eV too high for each Sn atom, as our fit to measured intermetallics also finds, with a wide scatter. That changes its energy above the hull only where elemental Sn is a competing phase."], "values": {"unscreened_plasma_energy_of_free_electrons_eV": 6.81, "least_unscreened_plasma_energy_over_polarisations_eV": 6.25, "polarisation_of_plasmon_and_onset": "across c", "lowest_plasmon_eV": 12.65, "interband_onset_eV": null, "reflectance_percent": {"450 nm": 76, "550 nm": 73, "633 nm": 77, "650 nm": 78}, "permittivity_at_633_nm": {"ε1": -22, "ε2": 20}, "dip_in_reflectance": {"wavelength_nm": 520, "reflectance_percent": 72}, "interband_ε2": {"0.5 eV": 76, "0.75 eV": 92, "1 eV": 78, "1.25 eV": 49, "1.5 eV": 31, "2 eV": 19, "3 eV": 9.2, "5 eV": 3.8}, "plasmonic_quality_−ε1/ε2_at_633_nm": 1.1, "colour_CIELAB": {"L*": 89, "a*": 3, "b*": -2, "C*": 3}, "sunlight_absorbed_by_an_opaque_piece_percent": 22, "daylight_through_a_10_nm_film_percent": 18, "width_of_hyperbolic_range_eV": 0.0, "absorption_of_a_small_sphere_in_water_um2_per_um3": {"400 to 700 nm": 9.6, "700 to 1350 nm": 2.3}, "mean_interband_ε2_from_800_to_2500_nm": 68}, "structure": {"cell": {"a": 4.219, "c": 18.932}, "sites": [["Cu", "3a", 0, 0, 0], ["In", "3a", 0, 0, 0.1581], ["Sn", "3a", 0, 0, 0.3856], ["Sn", "3a", 0, 0, 0.6029]], "relaxed_in": "r²SCAN", "starting_structure": "a calculated one from the Alexandria database"}, "ground_state": {"method": "r²SCAN", "program": "dft", "energy_above_hull_meV_per_atom": 131, "magnetic_order": "none"}, "notes_on_the_results": {"notes": ["The free electrons' plasma energy is 6.81 eV (7.1 across c and 6.3 along c). The plasmon is given for light polarised across c, where the crystal conducts best. With the transitions between bands, the lowest plasmon lies at 12.65 eV, where that polarisation's ε₁ rises through zero and ε₂, with the free electrons' part, is 0.38.", "Up to 8 eV, the mean ε₂ of the transitions between bands has a local peak of 92 at 0.8 eV. For light polarised across c, the ε₂ of the transitions between bands is already over 1 at 0.3 eV, the lowest energy that is looked at, so no onset is given. A clear window, in which it stays under 1 just above the plasmon, is looked for only where the plasmon lies under 5 eV.", "At 633 nm, by axis, ε is −17 + 20i across c and −33 + 20i along c. Depending on the polarisation, it reflects 73% across c and 85% along c, a contrast of 12 points.", "The absorption of a small sphere of it in water has no strong, clear peak between 0.5 and 5 eV, but rises to 107 μm² per μm³ by 5 eV. The sphere's plasmon needs ε₁ near −3.5 and a small ε₂.", "From 0.48 eV to 0.66 eV, ε₁ is negative for one polarisation and positive for another. But to count as hyperbolic it has to be larger in size than ε₂ in both, and no such range is 0.05 eV wide. Within that stretch it comes nearest at 0.54 eV, where ε is −121 + 88i across c and 21 + 165i along c."]}, "run_times": {"this_property": ["r²SCAN single point with independent-particle optics (4 atoms, 700 k-points, 175-point k-mesh for the optics, 59 bands, k·p interpolation between the k-points): 69 s on 4 vCPUs (Intel Xeon)."]}}